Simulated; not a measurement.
{"formula": "FeNi", "space_group": "P-3m1", "property": "band gap", "method": {"name": "HSE06, without phonons or spin–orbit coupling", "program": "dft", "known_error": "In our tests HSE06 closed several narrow gaps, of up to 0.3 eV, and an optical one of 0.75 eV. A zero can also be false where the real crystal has a lower symmetry."}, "notes": ["The remaining notes are on the crystal's structure and ground state.", "r²SCAN puts the magnetic metals Cr, Fe and Co too low in energy beside many of their compounds, so one that has been made can seem unstable, most of all where that element is among its competing phases.", "r²SCAN can give a metal moments that are too large, or that the real one lacks, and can choose the wrong order."], "caution": "The crystal's structure or ground state is in some doubt; see the notes after the results.", "structure": {"cell": {"a": 2.499, "c": 8.286}, "sites": [["Fe", "2d", "1/3", "2/3", 0.1315], ["Ni", "2d", "1/3", "2/3", 0.6227]], "relaxed_in": "r²SCAN", "starting_structure": "a calculated one from the Alexandria database"}, "values": {"band_gap_eV": 0.0}, "ground_state": {"method": "r²SCAN", "program": "dft", "energy_above_hull_meV_per_atom": 127, "band_gap_eV": 0.0, "magnetic_order": "ferromagnetic"}, "notes_on_the_results": {"notes": ["Neither spin has a gap at the Fermi level in HSE06.", "The remaining notes are on the crystal's structure and ground state.", "The crystal lies 127 meV per atom above another structure of this formula, a measured one (COD 9010017) in space group P4/mmm."]}, "run_times": {"this_property": ["HSE06 single point with band energies (4 atoms, 484 k-points, bands at 9 k-points, spin-polarised): 44 s on 16 vCPUs (Intel Xeon).", "HSE06 single point (4 atoms, 484 k-points, spin-polarised): 18 s on 16 vCPUs (Intel Xeon).", "Together these used 17 vCPU-minutes."]}}